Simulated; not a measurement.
{"formula": "TiSi2", "space_group": "Fddd", "property": "electric field gradients and quadrupole couplings", "method": {"name": "r²SCAN", "program": "dft", "known_error": "In our tests on 74 crystals, 83 quadrupole couplings of various elements lay typically 10% from the measured ones, and within 25% four times in five, though small ones can be far off."}, "notes": ["The gradients are for atoms at rest. Vzz is the tensor's principal value of largest size. A coupling is the size of eQVzz/h, for the isotope's tabulated quadrupole moment Q (Stone, IAEA, INDC(NDS)-0833, 2021).", "The remaining notes are on the crystal's structure and ground state.", "A real form can lie above another if it is made at high pressure or temperature. DFT can also misrank two forms, as r²SCAN puts rutile above anatase, and hcp Co above bcc."], "caution": "Some of these results are doubtful; see the notes after them.", "values": {"sites": {"Ti": {"Vzz_1e21_V_per_m2": 1.49, "asymmetry": 0.2, "Vzz_axis": "along b (towards a neighbouring Si)", "isotope": "49Ti", "quadrupole_coupling_size_MHz": 8.89, "highest_NQR_line_MHz": 1.9}, "Si": {"Vzz_1e21_V_per_m2": -3.35, "asymmetry": 0.13}}}, "structure": {"origin_choice": 2, "cell": {"a": 4.779, "b": 8.24, "c": 8.514}, "sites": [["Ti", "8a", 0.125, 0.125, 0.125], ["Si", "16f", 0.125, 0.4624, 0.125]], "relaxed_in": "r²SCAN", "starting_structure": "a measured one from the Crystallography Open Database"}, "ground_state": {"method": "r²SCAN", "program": "dft", "energy_above_hull_meV_per_atom": 23, "magnetic_order": "none"}, "notes_on_the_results": {"notes": ["At Si, a coarser mesh of k-points may change the gradient by up to a quarter, or by 0.04 × 10²¹ V/m² where it is small.", "The remaining notes are on the crystal's structure and ground state.", "The crystal lies 23 meV per atom above another structure of this formula, one from the Materials Project in space group Cmcm."]}, "run_times": {"this_property": ["r²SCAN single point with electric field gradients (6 atoms, 17×17×17 k-mesh): 7 s on 16 vCPUs (AMD EPYC).", "r²SCAN single point with electric field gradients (6 atoms, 2,304 k-points): 6 s on 4 vCPUs (AMD EPYC).", "Together these used 2.3 vCPU-minutes."]}}